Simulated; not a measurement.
{"formula": "AlTi4N3", "space_group": "P6_3/mmc", "property": "the elastic constants, and the bulk, shear and Young's moduli", "method": {"name": "small strains, starting from the crystal as relaxed in PBE+D3", "program": "our DFT code", "run_in": "PBE+D3", "as_run": ["Our DFT code strained the relaxed crystal, in PBE+D3."], "in_general": "The cell is strained slightly along each independent direction, its atoms are relaxed, and the elastic constants are read from the stresses, in the ground state's own method and magnetic order. The moduli are Hill's means for a dense polycrystal at 0 K. They say how a perfect crystal gives at first, and nothing of when it yields or breaks. Our DFT code, VASP or ABINIT gives the forces and stresses, and our own scripts fit the constants to them. Outside our DFT code they also relax the atoms, and they correct VASP's stress for its cutoff."}, "notes": ["Our DFT code strained the relaxed crystal, in PBE+D3."], "values": {"bulk_modulus_in_GPa": 214, "shear_modulus_in_GPa": 164, "Young's_modulus_in_GPa": 391}, "structure": {"cell": {"a": 2.96, "c": 23.202}, "sites": [["Al", "2c", "1/3", "2/3", 0.25], ["Ti", "4e", 0, 0, 0.1549], ["Ti", "4f", "1/3", "2/3", 0.054], ["N", "2a", 0, 0, 0], ["N", "4f", "1/3", "2/3", 0.6058]], "relaxed_in": "PBE+D3", "starting_structure": "a measured one from the Crystallography Open Database"}, "notes_on_the_results": {"notes": ["Elastic constants in GPa (atoms relaxed under strains of about 2%, x along a and y in the plane of a and b): C₁₁ = 433, C₁₂ = 108, C₁₃ = 112, C₃₃ = 393, C₄₄ = 175.", "A polycrystal, by Hill's mean: bulk modulus 214 GPa, shear modulus 164 GPa, Young's modulus 391 GPa, Poisson's ratio 0.19."]}, "run_times": {"this_calculation": ["Our DFT code, PBE+D3 relaxation in a fixed cell for the elastic constants, 4 runs (16 atoms, 1,587 k-points, 5 steps): 27 to 87 s each on 16 vCPUs (AMD EPYC), summing to 3.8 min."]}}